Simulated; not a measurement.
{"formula": "Pb2CdBr6", "space_group": "P-3", "property": "relaxed structure and formation energy", "method": {"name": "r²SCAN+rVV10", "program": "dft", "known_error": "On layered crystals in our tests, it missed measured formation enthalpies by 0.08 eV per atom and volumes by 1.9% on average. Its competing phases and elements may have used any of our builds. Put on one zero, their energies agreed within 0.13 meV per atom in nine of ten, but about one magnetic run in fifty ended in another state."}, "notes": ["A learned potential took the relaxation's first steps, and DFT finished it. No distortion of lower symmetry was looked for, except any that an order of spins or orbitals brings, so the crystal may be unstable against one.", "The values with spin–orbit coupling rest on a further run, with no atom moved. All the others leave it out. In our tests on four compounds of Pb, formation energies lay 0.12 eV per atom below measured enthalpies on average without the coupling, and 0.03 below with it.", "The hull is built from a list of measured and predicted phases of these elements, in the same method. Most of those were relaxed by a learned potential and then loosely by DFT, which in a few left the potential's cell as it was.", "Without spin–orbit coupling, which lowers free atoms of Tl, Pb, Bi and Po, the cohesive energy is too high.", "The formation energy is relative to fcc Pb, hcp Cd and solid Br₂.", "Our list of phases has no other structure of this formula, so none was compared.", "Without spin–orbit coupling, the gap in r²SCAN+rVV10 of a halide of Tl or Pb is typically about 10% too narrow.", "With spin–orbit coupling a gap in r²SCAN+rVV10 is usually too narrow, so it needn't be nearer the real one than the gap without."], "caution": "Some of these results are doubtful; see the notes after them.", "structure": {"cell": {"a": 7.454, "c": 5.845}, "sites": [["Pb", "2d", "1/3", "2/3", 0.0929], ["Cd", "1a", 0, 0, 0], ["Br", "6g", 0.0723, 0.3475, 0.7465]], "relaxed_in": "r²SCAN+rVV10", "before_relaxation": {"source": "a calculated one, made by putting other elements into a structure from the Materials Project or the Crystallography Open Database and relaxing it with the learned potential PET-OMat", "space_group": "P-3", "cell": {"a": 7.568, "c": 6.935}, "sites": [["Pb", "2d", "1/3", "2/3", 0.0132], ["Cd", "1a", 0, 0, 0], ["Br", "6g", 0.0156, 0.3167, 0.768]]}}, "values": {"formation_energy_eV_per_atom": -1.025, "energy_above_hull_meV_per_atom": 28, "cohesive_energy_eV_per_atom": 2.85, "band_gap_eV": 3.41, "gap_is_direct": false, "least_direct_gap_eV": 3.45, "density_g_per_cm3": 5.94, "volume_Å3_per_atom": 31.25, "magnetic_order": "none", "formation_energy_with_spin_orbit_eV_per_atom": -0.961, "band_gap_with_spin_orbit_eV": 2.92, "least_direct_gap_with_spin_orbit_eV": 2.95, "dimensions_of_bonding": 2, "is_polar": false, "nearest_neighbours_Å": {"Cd–Br": 2.79, "Pb–Br": 2.99}, "neighbours": {"Pb": "6 Br (3 at 2.99 and 3 at 3.12 Å)", "Cd": "6 Br at 2.79 Å [CdBr₆ octahedron, angles 86 to 94°]", "Br": "1 Cd at 2.79 Å and 2 Pb at 2.99 and 3.12 Å"}, "lowest_mixture_of_other_formulas": [{"formula": "PbBr2", "space_group": "Pnma", "share_of_atoms": 0.667, "formation_energy_eV_per_atom": -1.055, "structure_is_from": "the Materials Project"}, {"formula": "CdBr2", "space_group": "P6_3mc", "share_of_atoms": 0.333, "formation_energy_eV_per_atom": -1.048, "structure_is_from": "the Materials Project"}], "energy_above_that_mixture_meV_per_atom": 28}, "notes_on_the_results": {"notes": ["The crystal's relaxation moved far from the starting structure.", "Through its 6 Br, Pb shares edges with 3 Pb and 3 Cd. Through its 6 Br, Cd shares edges with 6 Pb.", "The strongest bonds, judged by their lengths, form layers, and the shortest contact between those is Br–Br at 3.73 Å.", "No moments survive from a start with parallel spins.", "The band gap is indirect, from a point near k = (0.04, 0, 0.37) to a point near k = (0.02, 0, 0.24). At their nearest, the two edges' k-points lie 0.15 Å⁻¹ apart. The least direct gap lies at a point near k = (0, 0, 0.29). Here k is in the reciprocal axes of the conventional cell."]}, "run_times": {"relaxation_and_ground_state": ["r²SCAN+rVV10 single point, 2 runs (9 atoms, 36 k-points): 4 s and 8 s (spin-polarised) on 4 vCPUs (AMD EPYC 9R45).", "r²SCAN+rVV10 relaxation, 3 runs (9 atoms): from 19 s (36 k-points, 2 steps) to 28 s (36 k-points, 10 steps) on 4 vCPUs (Intel Xeon), summing to 66 s.", "r²SCAN+rVV10 single point with band energies, 3 runs (9 atoms, 36 k-points): from 5 s (bands at 19 k-points) to 21 s (bands at 70 k-points) on 4 vCPUs, summing to 36 s.", "r²SCAN+rVV10+SOC single point with band energies (9 atoms, 36 k-points, bands at 12 k-points): 13 s on 4 vCPUs (AMD EPYC 9R45).", "r²SCAN+rVV10+SOC single point with band energies (9 atoms, 36 k-points, with a search for the band edges over many further k-points): 16 s on 16 vCPUs (AMD EPYC).", "Together these used 13 vCPU-minutes."]}}